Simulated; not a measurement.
{"formula": "Bi3GaO6", "space_group": "Cmc2_1", "property": "Seebeck coefficient against doping and temperature", "of": {"carriers": "holes"}, "method": {"name": "Boltzmann equation at a constant relaxation time, on r²SCAN's bands with spin–orbit coupling", "program": "The DFT code and BoltzTraP2 26.3.1", "known_error": "In our only tests with gaps over 1 eV in r²SCAN, on three oxides and TiCoSb, whose gaps reach 2.2 eV, it fell short of all 14 measured coefficients, typically by a third."}, "notes": ["BoltzTraP2 interpolated the bands from 204 k-points that symmetry leaves distinct, and misses further points near the edges by about 1 meV.", "Each mass is that of one parabolic band with as many holes and the same conductivity or Seebeck coefficient.", "The values without an axis are for grains of all orientations side by side.", "While one sign of carrier conducts, the coefficient depends on how the relaxation time changes with energy, and not on its length. The second set of values has scattering in proportion to the density of states, which in doped crystals missed measurements by more, nearly always falling short, and sometimes had the wrong sign.", "Doping only moves the Fermi level in the static crystal's bands, which is crude at 10²¹ per cm³. Phonon drag and polarons are left out, and whether the crystal can be so doped or so heated isn't calculated.", "The remaining notes are on the crystal's structure and ground state.", "With spin–orbit coupling a gap in r²SCAN is usually too narrow, so it needn't be nearer the real one than the gap without."], "caution": "Some of these results are doubtful; see the notes after them.", "structure": {"cell": {"a": 9.516, "b": 11.87, "c": 5.447}, "sites": [["Bi", "4a", 0, 0.1005, 0], ["Bi", "8b", 0.1917, 0.3828, -0.0135], ["Ga", "4a", 0, 0.3047, 0.5409], ["O", "4a", 0, 0.276, 0.2131], ["O", "4a", 0, 0.4395, 0.7151], ["O", "8b", 0.1494, 0.0334, 0.2598], ["O", "8b", 0.1634, 0.2492, 0.6943]], "relaxed_in": "r²SCAN", "starting_structure": "a calculated one from the Alexandria database"}, "values": {"net_doping_per_cm3": [1e+18, 1e+19, 1e+20, 1e+21], "seebeck_coefficient_microvolt_per_K": {"300 K": [688, 491, 300, 146], "600 K": [807, 609, 412, 223], "900 K": [852, 654, 456, 260]}, "seebeck_coefficient_with_scattering_by_density_of_states_microvolt_per_K": {"300 K": [580, 383, 191, 43], "600 K": [717, 518, 323, 147], "900 K": [798, 600, 402, 218]}, "seebeck_coefficient_by_axis_microvolt_per_K": {"a": {"300 K": [719, 522, 332, 178], "600 K": [834, 636, 438, 246], "900 K": [868, 669, 471, 273]}, "b": {"300 K": [685, 488, 297, 143], "600 K": [803, 605, 407, 219], "900 K": [847, 648, 450, 255]}, "c": {"300 K": [669, 471, 280, 117], "600 K": [782, 584, 387, 200], "900 K": [839, 641, 443, 250]}}, "conductivity_over_relaxation_time_1e18_per_ohm_m_s": {"300 K": [0.0081, 0.081, 0.77, 5.9], "600 K": [0.0048, 0.048, 0.48, 4.3], "900 K": [0.0038, 0.038, 0.37, 3.6]}, "conductivity_over_relaxation_time_by_axis_1e18_per_ohm_m_s": {"a": {"300 K": [0.0063, 0.063, 0.61, 5.4], "600 K": [0.0048, 0.048, 0.48, 4.6], "900 K": [0.0042, 0.042, 0.41, 4.0]}, "b": {"300 K": [0.0096, 0.095, 0.91, 6.8], "600 K": [0.0055, 0.055, 0.55, 4.9], "900 K": [0.0042, 0.042, 0.42, 4.0]}, "c": {"300 K": [0.0085, 0.085, 0.8, 5.5], "600 K": [0.0042, 0.041, 0.41, 3.5], "900 K": [0.0029, 0.029, 0.29, 2.7]}}, "fermi_level_below_the_valence_band_top_eV": {"300 K": [-0.14, -0.08, -0.02, 0.06], "600 K": [-0.36, -0.24, -0.12, 0.01], "900 K": [-0.6, -0.42, -0.24, -0.06]}, "conductivity_mass_in_electron_masses": {"300 K": [3.5, 3.5, 3.6, 4.8], "600 K": [5.8, 5.8, 5.9, 6.5], "900 K": [7.5, 7.5, 7.5, 7.9]}, "seebeck_mass_in_electron_masses": {"300 K": [4.5, 4.5, 4.7, 5.9], "600 K": [5.7, 5.7, 5.7, 5.9], "900 K": [5.4, 5.4, 5.4, 5.3]}, "highest_power_factor_over_relaxation_time_1e10_W_per_m_K2_s": {"300 K": 13, "600 K": 22, "900 K": 24}, "doping_at_that_power_factor_per_cm3": {"300 K": 1e+21, "600 K": 1e+21, "900 K": 1e+21}, "seebeck_coefficient_at_that_power_factor_microvolt_per_K": {"300 K": 146, "600 K": 223, "900 K": 260}, "gap_of_these_bands_eV": 2.39}, "ground_state": {"method": "r²SCAN", "program": "dft", "energy_above_hull_meV_per_atom": 58, "magnetic_order": "none"}, "notes_on_the_results": {"notes": ["The bands have a gap of 2.39 eV, against a gap of 3.02 eV without spin–orbit coupling.", "Within 0.3 eV of their top, the valence bands have maxima at a point near k = (0, 1, 0.43) (2 valleys, in one spin–orbit branch), at a point near k = (0.04, 1, 0.43) (one valley, in one spin–orbit branch), at a point near k = (0.69, 0.02, 0.42) (2 valleys, in one spin–orbit branch, 0.16 eV lower), at a point near k = (0.73, 0.02, 0.5) (one valley, in one spin–orbit branch, 0.16 eV lower) and further off at other points. Here k is in the reciprocal axes of the conventional cell. Valleys with a barrier of under 15 meV between them count as one. Where the coupling parts the spins, a valley that is named for a point may lie beside it.", "The highest power factor is sought among the dopings of 10¹⁷ to 10²¹ per cm³ that give the coefficient the carriers' own sign, and leave the Fermi level within 0.5 eV of the gap. At 300, 600 and 900 K it is still rising at one of those limits.", "The remaining notes are on the crystal's structure and ground state.", "Without spin–orbit coupling, a wide gap in r²SCAN of an oxide of Bi is typically within about 10% of the measured edge of absorption."]}, "run_times": {"this_property": ["r²SCAN+SOC single point with band energies, 3 runs (20 atoms, 32 k-points): from 31 s (bands at 27 k-points) to 2.2 min (bands at 145 k-points) on 16 vCPUs (AMD EPYC), summing to 3.7 min.", "BoltzTraP2, band interpolation and Boltzmann transport (20 atoms, 24 bands, 204 irreducible k-points): 8 s on 4 vCPUs (AMD EPYC).", "BoltzTraP2, band interpolation and search for valleys (20 atoms, 24 bands, 204 irreducible k-points): 3 s on 4 vCPUs (AMD EPYC).", "Together these used 60 vCPU-minutes."]}}